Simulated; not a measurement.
{"formula": "Ag2Ga2Se3S", "space_group": "C2", "property": "Pockels effect", "method": {"name": "r²SCAN perturbation theory for χ⁽²⁾, the Raman tensors, the Born charges and the vibrations at Γ, in a clamped cell at 0 K and at low optical frequency", "program": "The DFT code, with our own scripts for combining those by Veithen, Gonze and Ghosez's formula", "known_error": "In our tests on three crystals whose gaps in r²SCAN are under 1.5 eV, CdSe's r was 0.9 times the measured one, GaAs's 1.4 times, and CuCl's had the wrong sign."}, "notes": ["r is in Voigt's notation, with x along a, y along b and z normal to both. Symmetry gives the entries that aren't listed, and all change sign in the inverted crystal.", "Each largest value is over all polarisations of the light and directions of the field. The field's sense, which isn't given, is the one that makes r positive, and its parts' signs follow that.", "A field E changes the refractive index n by −n³rE/2.", "The electrons' and the ions' parts are given for the six largest entries only.", "The remaining notes are on the crystal's structure and ground state.", "r²SCAN puts Cu's and Ag's filled d levels too high, so such a compound's gap is typically 0.6 to 1.1 eV too narrow, and can close."], "structure": {"cell": {"a": 12.29, "b": 6.012, "c": 5.885, "beta": 118.44}, "sites": [["Ag", "4c", 0.1138, 0, 0.827], ["Ga", "4c", 0.1246, 0.4961, 0.3762], ["Se", "2a", 0, 0.7206, 0], ["Se", "4c", 0.2428, 0.2357, 0.2697], ["S", "2b", 0, 0.3004, 0.5]], "relaxed_in": "r²SCAN", "starting_structure": "a calculated one from the Materials Project"}, "values": {"largest_r_pm_per_V": 4.31, "largest_n3r_pm_per_V": 86.1, "largest_n3r_over_the_permittivity_along_the_field_pm_per_V": 8.26, "of_the_largest_r": {"light_polarised": "at θ = 76° from z and φ = 146° from x", "field": "at θ = 72° from z and φ = 137° from x", "electrons_part_pm_per_V": 3.25, "ions_part_pm_per_V": 1.05, "clamped_permittivity_along_the_field": 10.2, "vibrations_that_give_most": [{"frequency_cm-1": 146, "part_pm_per_V": 0.6, "kinetic_energy": "72% on Se and 19% on Ag"}, {"frequency_cm-1": 162, "part_pm_per_V": 0.27, "kinetic_energy": "60% on Se, 22% on Ga and 17% on Ag"}, {"frequency_cm-1": 134, "part_pm_per_V": 0.26, "kinetic_energy": "41% on Se, 32% on Ga and 27% on Ag"}]}, "of_the_largest_n3r": {"light_polarised": "at θ = 40° from z and φ = 65° from x", "field": "at θ = 38° from z and φ = 66° from x", "refractive_index": 2.715, "r_pm_per_V": 4.3, "electrons_part_pm_per_V": 2.53, "ions_part_pm_per_V": 1.77, "vibrations_that_give_most": [{"frequency_cm-1": 125, "part_pm_per_V": 0.35, "kinetic_energy": "39% on Se, 38% on Ga and 21% on Ag"}, {"frequency_cm-1": 219, "part_pm_per_V": 0.34, "kinetic_energy": "45% on S, 39% on Se and 11% on Ga"}]}, "r_pm_per_V": {"r12": 3.12, "r32": -2.97, "r43": -2.96, "r61": 2.76, "r63": -2.42, "r52": -2.31, "r41": -2.17, "r22": 0.21}, "electrons_parts_pm_per_V": {"r12": 2.16, "r32": -1.62, "r43": -1.6, "r61": 2.08, "r63": -1.71, "r52": -1.72}, "ions_parts_pm_per_V": {"r12": 0.96, "r32": -1.35, "r43": -1.36, "r61": 0.69, "r63": -0.71, "r52": -0.59}, "refractive_indices_for_light_polarised": {"at θ = 87° from z and φ = 0° from x": 2.672, "at θ = 3° from z and φ = 180° from x": 2.715, "along b": 2.726}}, "ground_state": {"method": "r²SCAN", "program": "dft", "energy_above_hull_meV_per_atom": 2, "magnetic_order": "none"}, "notes_on_the_results": {"notes": ["The electrons' response keeps r²SCAN's own gap, which is about 1.1 eV on its k-mesh, though a mesh can miss the band edges. The cell is clamped, as above its acoustic resonances, so the part that a piezoelectric strain adds is left out.", "The ratio of n³r to the clamped permittivity along the field is largest for about the same light and field as n³r."]}, "run_times": {"this_property": ["r²SCAN DFPT Raman tensors and χ⁽²⁾ with their ground state (8 atoms, 4×4×4 k-mesh, 8×8×8 k-mesh for the field's response in a reduced basis): 35 min on 16 vCPUs (AMD EPYC).", "r²SCAN DFPT Γ-point phonons, permittivity and Born charges with their ground state (8 atoms, 135 k-points, 864-point k-mesh for the field's response in a reduced basis): 16 min on 16 vCPUs (AMD EPYC).", "Together these used 14 vCPU-hours."]}}